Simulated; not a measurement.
{"formula": "KNaTeO4", "space_group": "P2_1/m", "property": "effective masses", "method": {"name": "r²SCAN without spin–orbit coupling or phonons, as the bare bands' conductivity masses, averaged over each edge's carriers at 300 K", "program": "The DFT code and BoltzTraP2 26.3.1", "known_error": "We have no test on bands as narrow as its holes', whose masses depend strongly on the functional, and whose real carriers often hop as small polarons, while in our tests the electrons' masses of 12 semiconductors were 8% off HSE06's."}, "notes": ["A carrier's mass is the harmonic mean over directions.", "The distance to the next band is the least at one k-point, among the states within 0.1 eV of the edge.", "Values are capped at 50 mₑ. A heavier mass is only rough, and the interpolation's noise can make it far too light.", "Coordinates of k are in the reciprocal axes of the conventional cell.", "The remaining notes are on the crystal's structure and ground state.", "The gap in r²SCAN is typically 20 to 30% too narrow, by our tests."], "caution": "Some of these results are doubtful; see the notes after them.", "structure": {"cell": {"a": 6.132, "b": 6.143, "c": 7.096, "beta": 106.95}, "sites": [["K", "2e", 0.2257, 0.25, 0.448], ["Na", "2e", 0.3153, 0.25, 0.9673], ["Te", "2e", 0.7727, 0.25, 0.8348], ["O", "2e", 0.9501, 0.25, 0.6693], ["O", "2e", 0.9667, 0.25, 0.0828], ["O", "4f", 0.4259, 0.5207, 0.2092]], "relaxed_in": "r²SCAN", "starting_structure": "a calculated one from the Alexandria database"}, "values": {"electron_mass_mₑ": 0.67, "electron_masses_by_direction_mₑ": {"along b": 0.6, "at 5° from the normal to the bc plane": 0.68, "at 5° from c": 0.74}, "electron_density_of_states_mass_mₑ": 0.66, "effective_density_of_conduction_states_at_300_K_per_cm3": 1.3e+19, "conduction_bottom_at": "Γ", "distance_to_the_next_conduction_band_eV": 1.32, "hole_mass_mₑ": 14, "hole_masses_by_direction_mₑ": {"along b": 5.2, "at 18° from the normal to the bc plane": "over 50", "at 18° from c": "over 50"}, "hole_density_of_states_mass_mₑ": 20, "effective_density_of_valence_states_at_300_K_per_cm3": 2.2e+21, "valence_top_at": "near k = (0.18, 0, 0.14)", "distance_to_the_next_valence_band_eV": 0.0}, "ground_state": {"method": "r²SCAN", "program": "dft", "energy_above_hull_meV_per_atom": 103, "magnetic_order": "none"}, "notes_on_the_results": {"notes": ["Holes, whose edge lies at a point near k = (0.18, 0, 0.14): 5.16 mₑ along b, 77 at 18° from the normal to the bc plane and 160 at 18° from c, with a harmonic mean of 14.1. Their density-of-states mass, with all bands and valleys, is 19.5 mₑ. At the edge's own wavevector, the next band lies 0.04 eV lower. Among the states within 0.1 eV of the edge, that vertical distance falls to zero.", "HSE06 puts the valence top at Γ, so the holes' masses may differ from these."]}, "run_times": {"this_property": ["r²SCAN single point with band energies, 5 runs (14 atoms, 36 k-points): from 4 s (bands at 63 k-points) to 18 s (bands at 320 k-points) on 16 vCPUs, summing to 57 s.", "r²SCAN single point with band energies (14 atoms, 36 k-points, bands at 1 k-point): 4 s on 4 vCPUs (AMD EPYC).", "BoltzTraP2, band interpolation and Boltzmann transport (14 atoms, 8 bands, 533 irreducible k-points): 7 s on 4 vCPUs (AMD EPYC).", "Together these used 16 vCPU-minutes."]}}